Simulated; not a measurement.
{"formula": "Hf2TiAl3", "space_group": "P6_3/mmc", "property": "magnetic ground state among collinear orders", "method": {"name": "r²SCAN", "program": "dft", "known_error": "On metals with no moment on V to Ni or in an f shell in our tests, it told rightly whether a magnet has a net moment or is an antiferromagnet in 4 of 7, gave moments to 7 of 18 that have no magnetic order, and made weak magnets' moments several times too large. Its competing phases and elements may have used any of our builds. Put on one zero, their energies agreed within 0.13 meV per atom in nine of ten, but about one magnetic run in fifty ended in another state."}, "notes": ["The moments are spins alone, and a site's is that within a sphere whose radius is about 0.4 of its atom's shortest bond.", "The values with spin–orbit coupling rest on a further run, with no atom moved and the spins started along c. All the others leave it out.", "The polarisation is averaged over about 0.1 eV.", "r²SCAN can give a metal moments that are too large, or that the real one lacks, and can choose the wrong order."], "caution": "Some of these results are doubtful; see the notes after them.", "structure": {"cell": {"a": 5.353, "c": 8.678}, "sites": [["Hf", "4f", "1/3", "2/3", 0.0523], ["Ti", "2a", 0, 0, 0], ["Al", "6h", 0.8289, 0.6578, 0.25]], "relaxed_in": "r²SCAN", "starting_structure": "a calculated one from the Alexandria database"}, "values": {"magnetic_order": "ferromagnetic", "kind_of_order_is_decided_in_this_method": true, "net_moment_μB_per_formula_unit": 0.87, "magnetisation_T": 0.094, "site_moments_μB": {"Ti": 0.57}, "spin_polarisation_at_fermi_level_percent": 36, "with_spin_orbit": {"sizes_of_spin_moments_μB": {"Ti": 0.58}, "net_spin_moment_μB_per_formula_unit": 0.84}, "without_it_on_the_same_k_points": {"sizes_of_spin_moments_μB": {"Ti": 0.61}, "net_spin_moment_μB_per_formula_unit": 0.87}, "list_of_orders": [{"order": "parallel spins", "energy_meV_per_magnetic_atom": 0}, {"order": "spins opposed in none of the Ti–Ti pairs at 4.34 Å and 2/3 at 5.35 Å (0.4 μB on Ti)", "energy_meV_per_magnetic_atom": 15.4}, {"order": "spins opposed in half of the Ti–Ti pairs at 4.34 Å and none at 5.35 Å (0.4 μB on Ti)", "energy_meV_per_magnetic_atom": 16.7}, {"order": "spins opposed in half of the Ti–Ti pairs at 4.34 Å and 2/3 at 5.35 Å (0.3 μB on Ti)", "energy_meV_per_magnetic_atom": 19.2}, {"order": "spins opposed in all of the Ti–Ti pairs at 4.34 Å and 2/3 at 5.35 Å (0.2 μB on Ti)", "energy_meV_per_magnetic_atom": 24}]}, "ground_state": {"method": "r²SCAN", "program": "dft", "energy_above_hull_meV_per_atom": 53}, "notes_on_the_results": {"notes": ["By their coarse meshes of k-points, the list's energies can be several meV off.", "This is the lowest state found from seven collinear starts. The list's distances and energies, per Ti, are from rougher runs with fewer k-points, on the structure relaxed from parallel spins. With the two compared states relaxed and with the full k-points, the best other state lies 15.2 meV per Ti higher. The list leaves out the state without moments, which lies at +21."]}}